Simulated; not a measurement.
{"formula": "CuTi2S4", "space_group": "Fd-3m", "property": "magnetic ordering temperature, exchange couplings and magnons", "method": {"name": "r²SCAN linear response, with a classical Monte Carlo", "program": "The DFT code and UppASD 6.0.2"}, "notes": ["The spins are turned slightly, with all the electrons free to relax, and the energy is mapped on E = −Σ J e·e over pairs of unit vectors, so a positive J favours parallel spins.", "The Curie–Weiss temperature is much rougher than an ordering temperature, and can have the wrong sign where couplings compete.", "A coupling's neighbours are the number of such pairs that an atom of its first site has, on average.", "The remaining notes are on the crystal's structure and ground state.", "Without a U, r²SCAN can turn an insulating sulfide or selenide with moments into a metal, as r²SCAN did GaV₄S₈ in our tests, though most such metals had no gap in HSE06 either."], "caution": "Some of these results are doubtful; see the notes after them.", "structure": {"origin_choice": 2, "cell": {"a": 9.981}, "sites": [["Cu", "8a", 0.125, 0.125, 0.125], ["Ti", "16d", 0.5, 0.5, 0.5], ["S", "32e", 0.2547, 0.2547, 0.2547]], "relaxed_in": "r²SCAN", "starting_structure": "a measured one from the Crystallography Open Database"}, "values": {"curie_temperature_K": 102, "mean_field_temperature_K": 151, "curie_weiss_temperature_K": 151, "model_keeps_the_order": true, "magnon_bandwidth_meV": 305, "spin_wave_stiffness_meV_Å2": 599, "exchange_stiffness_pJ_per_m": 1.5, "mean_spins_with_what_they_induce_μB": {"Ti": 0.38}, "chief_couplings": [{"pair": "Ti–Ti", "distance_Å": 3.53, "neighbours": 6, "J_meV": 6.19}, {"pair": "Ti–Ti", "distance_Å": 6.11, "neighbours": 12, "J_meV": -0.45}, {"pair": "Ti–Ti", "distance_Å": 7.06, "neighbours": 6, "J_meV": 1.73}, {"pair": "Ti–Ti", "distance_Å": 7.06, "neighbours": 6, "J_meV": -0.03}, {"pair": "Ti–Ti", "distance_Å": 7.89, "neighbours": 12, "J_meV": -0.15}, {"pair": "Ti–Ti", "distance_Å": 9.34, "neighbours": 24, "J_meV": -0.11}]}, "measured": ["Measurements find no magnetic order (a Pauli paramagnet; quoted by Barahona et al., Journal of the Chilean Chemical Society, 2014)."], "ground_state": {"method": "r²SCAN", "program": "dft", "energy_above_hull_meV_per_atom": 0, "magnetic_order": "ferromagnetic"}, "notes_on_the_results": {"notes": ["In this calculation it is a metal.", "All of one atom's couplings add up to: Ti +39.1 meV. The model fades them out between 12 and 24 Å, and each sum is of the faded ones, though the chief couplings are given whole.", "In the model this order is stable against every small turn, so no spiral, canting or other order lies lower.", "Moments this small change their size as they turn, which the model leaves out, so the temperatures may be wrong by a factor of two or more.", "The magnons are from linear spin-wave theory without anisotropy. The higher magnons would be broadened by the electrons' spin flips. The model holds these small moments at a fixed size, so its magnons may be far off.", "The response is on a k-mesh of 343 points, with a smearing of 0.1 eV.", "A metal's distant couplings converge slowly. In our test on 142 metals of up to 16 atoms, by the force theorem, a k-mesh 1.5 times as fine, with the couplings faded out by 36 Å, changed the mean-field temperature by a median 1%. It changed those stiffnesses and magnon speeds that we would give as values by a median 3%, and one in ten by over 14%, and it reversed the order's stability against small turns in 9 of the metals.", "The remaining notes are on the crystal's structure and ground state.", "Only estimates put some other structures of this formula higher, so one may still be lower. They rest partly on a stored DFT result in the DFT code's r²SCAN+rVV10, shifted by a fit to the scale of the DFT code's r²SCAN, and partly on a structure that a learned potential relaxed, and DFT didn't.", "DFT often gives a metal weak moments that the real one lacks, so this one's may not be real."]}, "run_times": {"this_property": ["r²SCAN single point (14 atoms, 4×4×4 k-mesh, spin-polarised, light settings): 9 s on 4 vCPUs (AMD EPYC).", "r²SCAN single point with exchange couplings (14 atoms, 7×7×7 k-mesh, spin-polarised): 5.1 min on 8 vCPUs (Intel Xeon).", "UppASD, classical Heisenberg Monte Carlo temperature scan with the model's ground state and spin waves (4 spins and 1,852 couplings per cell, supercells of some thousands of spins): 6.4 min on 2 vCPUs (AMD EPYC).", "Together these used 54 vCPU-minutes."]}}